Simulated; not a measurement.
{"film": "amorphous SiO₂", "guest": "W", "method": "Plane-wave PAW DFT in our DFT code, at Γ, in fixed periodic cells with one added atom of the guest. Many starts were proposed by a learned potential, and r²SCAN found every structure here, with a cutoff of 330 eV, coarse grids and a held total spin. Energies are single points at those structures, with a free spin and the program's search for lower electronic states, in r²SCAN, r²SCAN+rVV10 and PBEsol at 570 eV, and in HSE06 and DD-PBE0 at 510 eV. (The cutoffs are smooth, and the program's warnings quote their upper ends, 10% higher.) Another method may prefer another site, spin or path than r²SCAN's. DD-PBE0 is PBE0 with 1/ε∞ of exact exchange, here 0.47. A full shell with a wide gap was tested for a magnetic state only in r²SCAN. There is no spin–orbit coupling, and no thermal or zero-point term. A cell's highest filled and lowest empty Kohn–Sham levels are given where they lie at the guest, shifted for its images, which can put them outside the gap.", "cells": "The film is modelled by 6 periodic cells, with no surface, which were chosen from 12 for a low energy, a wide gap and few dangling bonds. First the learned potential PET-MAD-S 1.6 quenched them from the melt at a median rate of about 80 K/ps, with springs to keep hot anions from pairing. r²SCAN, in an earlier build of our DFT code, then aged each by keeping whichever of over 100 local disturbances lowered it, and r²SCAN+rVV10 relaxed it to zero stress. This record uses 4 of them.", "check_against_measurements": "We found no measured energy of solution or charge level to check these against. Ten ions' bonds in silica, two silicate glasses and As₂Se₃ were a mean of 3.7% from those in X-ray absorption, and mostly too long, which missed our mark of 3%. The measured ions have compensating charges nearby, which these lack, and six are in a glass of another composition.", "known_errors": "Cells scatter by a median 0.14 eV, and in 10 trials another seed's first search moved the stablest energy by a mean of 0.15 eV (each about 6% of a typical one), and at worst by 0.65 eV. In cells four times as large, 9 energies at charge +1 moved by a mean of 0.02 eV (about 1%), 16 at +2 by 0.10 eV (2%), and 10 at higher charges by 0.25 eV (5%), and at worst by 0.53 eV. About a tenth of charged sites have a potential that is centred away from the guest, and can be further off. VASP's r²SCAN, at the same structures, differed from 21 energies of solution by a mean of 0.04 eV (1.5%). A search twice as hard found a site over 0.1 eV lower for 16 of 81 charges, and ended that much higher for 3. Real films have rarer and deeper sites, and other defects, than a few small cells do, and their density may differ.", "film_alone": {"atoms_in_a_cell": {"O": 72, "Si": 36}, "density_g_per_cm3": 2.24, "r²SCAN_permittivity_at_Γ_as_a_median_of_three_cells": {"static": 3.82, "optical": 2.14}, "gap_at_Γ_eV": {"r²SCAN": 6.39, "r²SCAN+rVV10": 6.27, "PBEsol": 5.66, "HSE06": 7.5, "DD-PBE0": 10.58}}, "definitions": "An energy of solution is that of moving one atom from its own crystal (bcc W, relaxed in each semilocal method on a dense mesh), or from the vacuum, to the lowest site found in a cell. Any electrons go to or from the middle of that method's gap. A real contact sets another Fermi level, and each eV higher adds the charge × 1 eV, so a negative energy needn't mean that the metal dissolves. A charge is the whole cell's, and needn't be the guest's oxidation state. Its images are corrected by Kumagai and Oba's scheme. Charges from 0 to +3 were tried. A learned potential relaxed over 100 starts in a cell, in its voids and its bonds, and at each charge r²SCAN relaxed the lowest few and some others. The guest replaces no atom, so a slow reaction with the film could end lower. A charge has values only if r²SCAN leaves no loose electron, hole or spin in the film in at least half of the cells, though the film's own bonds may take up or give a pair of electrons. A level under 0 or over the gap lies in a band. Two of the film's atoms count as bonded up to 0.33 Å over their covalent radii's sum, unless both are Si, Ge, B or P and they share two or more N, O or C neighbours. A bond is listed as broken or made only if their distance also changes by over 0.5 Å, and a metal's contacts with metals, Si or Ge aren't listed.", "stablest_charge_at_mid-gap": {"r²SCAN": "+1", "r²SCAN+rVV10": "+1", "PBEsol": "0", "HSE06": "+1", "DD-PBE0": "+1"}, "its_mean_energy_of_solution_eV": {"from_its_crystal": {"r²SCAN": 5.59, "r²SCAN+rVV10": 5.55, "PBEsol": 5.8}, "from_the_free_atom": {"r²SCAN": -2.34, "r²SCAN+rVV10": -2.81, "PBEsol": -3.35, "HSE06": -2.2, "DD-PBE0": -2.04}}, "references'_moments_μB": {"the_free_atom": 6.0}, "mean_charge_levels_over_the_valence_edge_eV": {"r²SCAN": {"+3/+2": 0.82, "+2/+1": 1.87, "+1/0": 3.26}, "r²SCAN+rVV10": {"+3/+2": 0.83, "+2/+1": 1.88, "+1/0": 3.27}, "PBEsol": {"+3/+2": 0.72, "+2/+1": 1.23, "+1/0": 2.78}, "HSE06": {"+3/+2": 1.68, "+2/+1": 2.87, "+1/0": 4.07}, "DD-PBE0": {"+3/+2": 3.45, "+2/+1": 5.19, "+1/0": 6.09}}, "methods_agree_on": {"the_stablest_charge": false, "the_sign_from_its_crystal": true, "the_sign_from_the_free_atom": true}, "by_charge": {"0": {"mean_from_its_crystal_eV": {"r²SCAN": 5.65, "r²SCAN+rVV10": 5.69, "PBEsol": 5.8}, "mean_from_the_free_atom_eV": {"r²SCAN": -2.27, "r²SCAN+rVV10": -2.67, "PBEsol": -3.35, "HSE06": -1.88, "DD-PBE0": -1.24}, "r²SCAN_lowest_sites": {"cell 1": {"from_its_crystal_eV": 5.44, "film's_bonds_changed": {"broken": {"Si–O": 3}, "made": {"Si–Si": 1}}, "neighbours_Å": "O 1.68, O 1.89, Si 2.46, Si 2.47, Si 2.63", "guest's_Bader_charge_e": 1.18, "cell's_moment_μB": 0, "highest_filled_level": {"over_the_film's_valence_edge_eV": 1.69, "share_on_the_guest": 0.41}, "lowest_empty_level": {"over_the_film's_valence_edge_eV": 4.84, "share_on_the_guest": 0.51}, "atoms_within_3.6_Å_of_the_guest_xyz": "O 0.29 -0.66 1.52; O -1.50 0.87 -0.75; Si 1.39 2.02 0.26; Si 0.40 -2.02 -1.36; Si 2.61 -0.08 -0.23; O 0.75 2.72 1.56; O -1.10 -2.71 -1.47; O -2.11 -0.56 2.46; O 2.93 1.47 0.32; Si -3.13 0.80 -0.76; O 1.18 2.99 -1.01; O 1.05 -1.62 -2.80; O 1.36 -3.14 -0.65"}, "cell 2": {"from_its_crystal_eV": 5.27, "film's_bonds_changed": {"broken": {"Si–O": 4}, "made": {"Si–O": 1}}, "neighbours_Å": "O 1.70, O 1.90, Si 2.43, Si 2.48", "guest's_Bader_charge_e": 1.47, "cell's_moment_μB": 0, "highest_filled_level": {"over_the_film's_valence_edge_eV": 3.18, "share_on_the_guest": 0.6}, "lowest_empty_level": {"over_the_film's_valence_edge_eV": 5.37, "share_on_the_guest": 0.45}, "atoms_within_3.6_Å_of_the_guest_xyz": "O -1.07 1.31 -0.17; O 1.88 -0.26 0.15; Si -0.75 -0.77 2.17; Si -1.68 -1.26 -1.32; O 1.12 1.14 -2.44; O 1.25 2.70 -0.34; O -3.11 -0.81 -0.60; Si 3.27 0.13 0.85; O -1.39 0.35 3.20; Si 1.18 2.68 -1.95; O -1.87 -0.84 -2.90"}, "cell 3": {"from_its_crystal_eV": 6.04, "film's_bonds_changed": {"broken": {"Si–O": 1}}, "neighbours_Å": "O 1.96, O 2.27, O 2.44, Si 2.48", "guest's_Bader_charge_e": 1.03, "cell's_moment_μB": 4.0, "guest's_Hirshfeld_moment_μB": 3.32, "highest_filled_level": {"over_the_film's_valence_edge_eV": 3.79, "share_on_the_guest": 0.73}, "lowest_empty_level": {"over_the_film's_valence_edge_eV": 5.89, "share_on_the_guest": 0.66}, "atoms_within_3.6_Å_of_the_guest_xyz": "O -0.28 -0.58 1.85; O -0.53 0.01 -2.20; O -1.41 -1.84 -0.77; Si 1.24 2.09 0.48; Si -1.77 -1.09 -2.21; Si 0.93 -1.16 2.71; O -0.10 3.04 0.77; O 0.77 -2.82 -1.72; Si -0.52 -3.25 -0.84; O 1.77 -2.27 1.91; O 1.99 2.77 -0.85; Si 0.19 0.86 -3.42"}, "cell 4": {"from_its_crystal_eV": 5.85, "film's_bonds_changed": {"broken": {"Si–O": 2}, "made": {"Si–Si": 1}}, "neighbours_Å": "O 1.90, O 1.93, Si 2.53, Si 2.57", "guest's_Bader_charge_e": 1.32, "cell's_moment_μB": 2.0, "guest's_Hirshfeld_moment_μB": 1.71, "highest_filled_level": {"over_the_film's_valence_edge_eV": 2.58, "share_on_the_guest": 0.48}, "lowest_empty_level": {"over_the_film's_valence_edge_eV": 4.04, "share_on_the_guest": 0.66}, "atoms_within_3.6_Å_of_the_guest_xyz": "O 1.68 -0.77 0.40; O -1.72 -0.39 -0.78; Si -1.37 2.02 0.70; Si 1.14 2.25 0.46; O -0.45 -1.70 -2.47; Si -1.95 -1.10 -2.23; O -0.21 3.20 0.71; O -2.54 -0.72 2.17; Si 3.18 -1.00 1.00; O -2.50 2.45 -0.38; O 1.90 2.29 1.94; O -2.18 1.89 2.12"}}}, "+1": {"mean_from_its_crystal_eV": {"r²SCAN": 5.59, "r²SCAN+rVV10": 5.55, "PBEsol": 5.85}, "mean_from_the_free_atom_eV": {"r²SCAN": -2.34, "r²SCAN+rVV10": -2.81, "PBEsol": -3.29, "HSE06": -2.2, "DD-PBE0": -2.04}, "r²SCAN_lowest_sites": {"cell 1": {"from_its_crystal_eV": 5.67, "charge_correction_in_that_eV": 0.41, "film's_bonds_changed": {"broken": {"Si–O": 2}}, "neighbours_Å": "O 1.82, O 1.86, O 2.26, Si 2.51, Si 2.52", "guest's_Bader_charge_e": 1.33, "cell's_moment_μB": 1.0, "guest's_Hirshfeld_moment_μB": 0.74, "highest_filled_level": {"over_the_film's_valence_edge_eV": 1.35, "share_on_the_guest": 0.61}, "lowest_empty_level": {"over_the_film's_valence_edge_eV": 3.11, "share_on_the_guest": 0.6}, "atoms_within_3.6_Å_of_the_guest_xyz": "O 1.73 -0.51 0.24; O -1.43 0.90 -0.78; O -1.52 -0.46 1.60; Si 1.24 2.14 -0.41; Si 0.28 -1.76 -1.79; O 0.66 2.94 0.86; Si 3.14 0.17 -0.39; Si -0.94 0.08 3.11; O -0.64 1.64 2.80; Si -2.93 -1.17 1.00; O 0.44 -0.71 3.22; O 2.84 1.76 -0.21; Si -3.04 0.91 -1.09; O 1.30 -2.88 -1.16; O -1.16 -2.50 -1.99; O 1.06 -1.20 -3.09; O -2.49 -2.54 0.30; O 1.01 2.96 -1.75"}, "cell 2": {"from_its_crystal_eV": 5.32, "charge_correction_in_that_eV": 0.41, "film's_bonds_changed": {"broken": {"Si–O": 1}}, "neighbours_Å": "O 1.91, O 2.12, O 2.39, O 2.44, Si 2.53", "guest's_Bader_charge_e": 1.44, "cell's_moment_μB": 3.0, "guest's_Hirshfeld_moment_μB": 2.41, "highest_filled_level": {"over_the_film's_valence_edge_eV": 2.07, "share_on_the_guest": 0.66}, "lowest_empty_level": {"over_the_film's_valence_edge_eV": 4.0, "share_on_the_guest": 0.66}, "atoms_within_3.6_Å_of_the_guest_xyz": "O -0.90 1.63 0.42; O 1.60 1.00 -0.96; O -1.21 -1.19 1.68; O 1.88 -1.39 -0.71; Si -1.22 -1.19 -1.87; Si 2.89 -0.10 -1.01; O 1.27 -1.59 2.41; Si 1.13 -2.74 -1.34; O -0.08 -2.30 -2.30; O 0.86 0.84 3.15; Si -1.95 2.79 0.00; Si -0.21 -2.17 2.63; O -2.47 -2.04 -1.22; Si 1.84 2.64 -1.30"}, "cell 3": {"from_its_crystal_eV": 5.72, "charge_correction_in_that_eV": 0.42, "film's_bonds_changed": {"broken": {"Si–O": 2}}, "neighbours_Å": "O 1.86, O 1.89, O 2.14, Si 2.26, O 2.72", "guest's_Bader_charge_e": 1.54, "cell's_moment_μB": 1.0, "guest's_Hirshfeld_moment_μB": 0.68, "highest_filled_level": {"over_the_film's_valence_edge_eV": 2.02, "share_on_the_guest": 0.52}, "lowest_empty_level": {"over_the_film's_valence_edge_eV": 3.32, "share_on_the_guest": 0.53}, "atoms_within_3.6_Å_of_the_guest_xyz": "O -1.11 -1.27 0.77; O 1.59 -0.66 -0.78; O -0.14 2.01 -0.72; Si 0.78 1.05 1.83; O -0.81 0.48 -2.55; Si 1.23 2.86 -0.11; Si -0.67 2.09 -2.32; Si 2.51 -1.98 -0.47; O 1.36 2.55 1.48; Si -1.77 -1.84 2.17; O 1.95 -2.59 0.92; O 2.42 2.21 -0.93; O -3.01 -0.70 -1.61"}, "cell 4": {"from_its_crystal_eV": 5.65, "charge_correction_in_that_eV": 0.42, "film's_bonds_changed": {"broken": {"Si–O": 1}}, "neighbours_Å": "O 1.91, O 2.24, O 2.31, O 2.43, Si 2.49", "guest's_Bader_charge_e": 1.37, "cell's_moment_μB": 3.0, "guest's_Hirshfeld_moment_μB": 2.4, "highest_filled_level": {"over_the_film's_valence_edge_eV": 2.05, "share_on_the_guest": 0.65}, "lowest_empty_level": {"over_the_film's_valence_edge_eV": 3.82, "share_on_the_guest": 0.68}, "atoms_within_3.6_Å_of_the_guest_xyz": "O 1.15 1.28 -0.82; O 1.53 -0.35 1.59; O -0.81 -1.06 1.89; O -1.84 1.03 -1.20; Si 0.46 -1.40 -2.00; Si 0.49 -0.73 2.84; O -2.62 0.69 1.31; Si -2.45 -0.79 1.97; Si 0.96 2.43 -1.93; Si -3.18 1.06 -0.19; O 2.03 -1.86 -1.99; O 0.47 -0.56 -3.42; O -0.58 -2.61 -2.36; O -0.21 1.96 -2.99"}}}, "+2": {"mean_from_its_crystal_eV": {"r²SCAN": 6.92, "r²SCAN+rVV10": 6.8, "PBEsol": 7.45}, "mean_from_the_free_atom_eV": {"r²SCAN": -1.01, "r²SCAN+rVV10": -1.55, "PBEsol": -1.69, "HSE06": -1.32, "DD-PBE0": -1.94}, "r²SCAN_lowest_sites": {"cell 1": {"from_its_crystal_eV": 7.03, "charge_correction_in_that_eV": 1.6, "film's_bonds_changed": "none", "neighbours_Å": "O 2.16, O 2.17, O 2.24, O 2.29, O 2.86", "guest's_Bader_charge_e": 1.5, "cell's_moment_μB": 4.0, "guest's_Hirshfeld_moment_μB": 3.42, "highest_filled_level": {"over_the_film's_valence_edge_eV": 0.26, "share_on_the_guest": 0.76}, "lowest_empty_level": {"over_the_film's_valence_edge_eV": 3.04, "share_on_the_guest": 0.67}, "atoms_within_3.6_Å_of_the_guest_xyz": "O 0.05 -1.73 1.29; O 0.29 1.77 -1.22; O 2.04 -0.37 0.86; O -1.83 0.02 -1.37; O 2.04 -0.07 -2.01; Si 0.98 1.02 -2.58; Si 1.70 -1.83 1.59; O -3.01 -0.07 0.81; Si -1.43 -0.72 -2.85; O -0.13 0.13 -3.29; Si 0.00 3.34 -0.62; Si -3.36 0.34 -0.69; O -1.29 3.23 0.34; Si -1.16 -2.68 2.02"}, "cell 2": {"from_its_crystal_eV": 6.59, "charge_correction_in_that_eV": 1.61, "film's_bonds_changed": {"broken": {"Si–O": 1}}, "neighbours_Å": "O 1.84, O 2.12, O 2.29, O 2.30, O 2.38, Si 2.64", "guest's_Bader_charge_e": 1.82, "cell's_moment_μB": 2.0, "guest's_Hirshfeld_moment_μB": 1.62, "highest_filled_level": {"over_the_film's_valence_edge_eV": 0.2, "share_on_the_guest": 0.62}, "lowest_empty_level": {"over_the_film's_valence_edge_eV": 1.91, "share_on_the_guest": 0.62}, "atoms_within_3.6_Å_of_the_guest_xyz": "O -0.92 1.59 -0.03; O 1.52 1.06 -1.04; O -1.47 -1.06 1.38; O 0.91 -1.17 1.76; O 1.77 -1.31 -0.91; Si -1.29 -1.10 -2.03; Si 2.80 -0.04 -1.26; Si -0.42 -1.98 2.32; O 0.70 1.04 2.93; Si 1.06 -2.68 -1.58; O -0.16 -2.18 -2.49; Si 1.77 -0.18 2.86; O -2.54 -1.90 -1.36; Si -2.04 2.80 -0.31; Si 1.73 2.69 -1.48; O 0.59 -3.53 -0.31"}, "cell 3": {"from_its_crystal_eV": 7.07, "charge_correction_in_that_eV": 1.64, "film's_bonds_changed": "none", "neighbours_Å": "O 2.11, O 2.20, O 2.21, O 2.37", "guest's_Bader_charge_e": 1.5, "cell's_moment_μB": 4.0, "guest's_Hirshfeld_moment_μB": 3.49, "highest_filled_level": {"over_the_film's_valence_edge_eV": 0.38, "share_on_the_guest": 0.76}, "lowest_empty_level": {"over_the_film's_valence_edge_eV": 3.04, "share_on_the_guest": 0.63}, "atoms_within_3.6_Å_of_the_guest_xyz": "O 1.03 1.84 0.15; O -1.62 -1.43 0.39; O -0.49 0.46 -2.10; O 1.72 0.04 1.63; Si 2.22 1.57 1.28; O -0.86 -0.68 2.92; Si -2.08 -1.28 2.04; Si 0.81 1.17 -2.94; Si 0.64 3.17 -0.81; O -2.61 -0.93 -2.00; Si -2.81 -1.89 -0.76; O -0.95 3.36 -0.64; Si -1.85 -0.03 -3.06; O 1.13 2.58 -2.23; O 2.08 0.19 -2.93"}, "cell 4": {"from_its_crystal_eV": 6.99, "charge_correction_in_that_eV": 1.6, "film's_bonds_changed": "none", "neighbours_Å": "O 2.15, O 2.15, O 2.23, O 2.24, O 2.80", "guest's_Bader_charge_e": 1.47, "cell's_moment_μB": 4.0, "guest's_Hirshfeld_moment_μB": 3.37, "highest_filled_level": {"over_the_film's_valence_edge_eV": 0.28, "share_on_the_guest": 0.75}, "lowest_empty_level": {"over_the_film's_valence_edge_eV": 3.02, "share_on_the_guest": 0.64}, "atoms_within_3.6_Å_of_the_guest_xyz": "O -0.61 -1.10 -1.74; O 2.09 0.51 -0.11; O -2.20 -0.02 -0.31; O 0.13 0.83 2.07; O -1.48 2.28 0.68; Si -2.22 -1.39 -1.31; Si -2.47 1.68 -0.47; Si 1.04 -0.31 2.95; Si -0.79 2.27 2.17; O 2.41 -0.63 2.17; O 0.24 -1.68 2.86; Si 2.58 1.80 -1.10; Si 0.39 -1.72 -2.95; Si 3.26 0.15 1.08; O 1.73 1.74 -2.47; O -1.92 2.22 -1.88; O 1.71 -0.78 -3.03"}}}, "+3": {"mean_from_its_crystal_eV": {"r²SCAN": 9.29, "r²SCAN+rVV10": 9.1, "PBEsol": 9.56}, "mean_from_the_free_atom_eV": {"r²SCAN": 1.37, "r²SCAN+rVV10": 0.75, "PBEsol": 0.42, "HSE06": 0.75, "DD-PBE0": -0.11}, "r²SCAN_lowest_sites": {"cell 1": {"from_its_crystal_eV": 9.82, "charge_correction_in_that_eV": 3.58, "film's_bonds_changed": "none", "neighbours_Å": "O 2.10, O 2.13, O 2.15, O 2.18, O 2.29", "guest's_Bader_charge_e": 2.02, "cell's_moment_μB": 3.0, "guest's_Hirshfeld_moment_μB": 2.57, "highest_filled_level": {"over_the_film's_valence_edge_eV": -1.76, "share_on_the_guest": 0.7}, "lowest_empty_level": {"over_the_film's_valence_edge_eV": 0.46, "share_on_the_guest": 0.67}, "atoms_within_3.6_Å_of_the_guest_xyz": "O 0.22 -1.69 1.23; O 0.60 1.65 -1.20; O -1.45 0.03 -1.58; O -2.09 -0.09 0.62; O 2.15 -0.30 0.73; Si 1.92 -1.80 1.43; Si -2.93 0.30 -0.81; Si 1.33 0.99 -2.62; O 2.34 -0.16 -2.07; Si -1.01 -0.77 -3.05; O -0.99 3.19 0.26; Si 0.32 3.30 -0.66; Si -2.61 -0.33 2.23; O 0.25 0.15 -3.44; Si -0.91 -2.73 2.03"}, "cell 2": {"from_its_crystal_eV": 8.32, "charge_correction_in_that_eV": 3.48, "film's_bonds_changed": {"broken": {"Si–O": 1}, "made": {"Si–O": 1}}, "neighbours_Å": "O 1.87, O 2.14, O 2.20, O 2.22, O 2.24", "guest's_Bader_charge_e": 2.0, "cell's_moment_μB": 3.0, "guest's_Hirshfeld_moment_μB": 2.44, "highest_filled_level": {"over_the_film's_valence_edge_eV": -0.25, "share_on_the_guest": 0.63}, "lowest_empty_level": {"over_the_film's_valence_edge_eV": 1.66, "share_on_the_guest": 0.65}, "atoms_within_3.6_Å_of_the_guest_xyz": "O -1.51 -0.59 0.94; O 0.22 0.82 -1.96; O 0.05 -1.94 -1.02; O 2.13 0.01 -0.62; O -0.12 1.75 1.40; Si 1.90 1.08 -1.87; O -1.76 -0.82 -2.39; O 1.10 -0.06 2.88; Si 1.05 1.53 2.59; Si -1.41 -2.29 -1.81; Si -1.92 -1.18 2.37; Si -0.75 0.16 -3.22; Si 3.21 -1.15 0.03; Si 1.45 -2.81 -1.43; O 2.49 -2.57 -0.24"}, "cell 3": {"from_its_crystal_eV": 9.69, "charge_correction_in_that_eV": 3.61, "film's_bonds_changed": "none", "neighbours_Å": "O 2.04, O 2.07, O 2.12, O 2.14, O 2.16", "guest's_Bader_charge_e": 2.01, "cell's_moment_μB": 3.0, "guest's_Hirshfeld_moment_μB": 2.51, "highest_filled_level": {"over_the_film's_valence_edge_eV": -1.59, "share_on_the_guest": 0.67}, "lowest_empty_level": {"over_the_film's_valence_edge_eV": 0.67, "share_on_the_guest": 0.68}, "atoms_within_3.6_Å_of_the_guest_xyz": "O 0.21 1.36 1.51; O -1.82 -0.92 -0.39; O -0.97 0.96 -1.63; O 0.23 -1.75 -1.22; O 0.73 -0.98 1.77; Si -1.12 -2.50 -0.53; Si 0.48 0.28 2.85; Si -2.30 -0.06 -1.84; O -0.54 -3.04 0.87; Si 0.45 3.05 1.19; Si 0.83 -2.73 1.73; O 1.06 3.17 -0.31; Si -0.40 1.86 -2.96"}, "cell 4": {"from_its_crystal_eV": 9.34, "charge_correction_in_that_eV": 3.6, "film's_bonds_changed": "none", "neighbours_Å": "O 2.06, O 2.07, O 2.07, O 2.12, O 2.14", "guest's_Bader_charge_e": 1.99, "cell's_moment_μB": 3.0, "guest's_Hirshfeld_moment_μB": 2.49, "highest_filled_level": {"over_the_film's_valence_edge_eV": -1.22, "share_on_the_guest": 0.68}, "lowest_empty_level": {"over_the_film's_valence_edge_eV": 1.16, "share_on_the_guest": 0.63}, "atoms_within_3.6_Å_of_the_guest_xyz": "O 1.28 -0.82 1.38; O 0.38 1.88 0.77; O -0.43 -0.81 -1.85; O -1.58 1.32 -0.51; O -0.33 -2.11 0.15; Si -1.19 2.56 0.58; Si 0.62 -2.38 1.51; Si -0.98 -2.35 -1.38; Si -0.63 0.15 -3.26; O 0.58 1.20 -3.06; Si 1.84 2.45 1.46; Si 1.83 -0.17 2.91; O -1.98 -0.11 2.83; Si -2.78 1.48 -1.72; O 2.37 1.25 2.40"}}}}, "doubts": ["Some of these results are doubtful; see the notes after them."], "notes_on_the_results": {"doubts": ["No lower charge than the stablest was tried.", "At charge 0, the cells' sites rank quite differently in PBEsol and DD-PBE0 than in r²SCAN, so the mean there is probably too high, and its levels unsure.", "At charge +1, the cells' sites rank quite differently in DD-PBE0 than in r²SCAN, so the mean there is probably too high, and its levels unsure.", "At charge +2, the cells' sites rank quite differently in PBEsol and DD-PBE0 than in r²SCAN, so the mean there is probably too high, and its levels unsure."]}, "run_times": ["the guest's starting places, by geometry alone, 4 runs: 7 to 11 s each on 4 vCPUs (AMD EPYC, Intel Xeon).", "relaxations with a learned potential, and not DFT, 32 runs (109 atoms): 5 to 31 s each on one shared H100.", "relaxations at each charge, in r²SCAN at the searches' cutoff, in our DFT code (109 atoms): 221 s on one H200.", "single points in r²SCAN, then r²SCAN+rVV10, then PBEsol, with the search for lower states, in our DFT code, 20 runs (108 to 109 atoms): 39 to 415 s each on 8 vCPUs (AMD EPYC, AMD EPYC 9755, Intel Xeon, Intel Xeon 6975P-C).", "single points in HSE06, then DD-PBE0, with the search for lower states, in our DFT code, 7 runs (108 to 109 atoms): 13 to 32 s each on one H200.", "relaxations at each charge, in r²SCAN at the searches' cutoff, in our DFT code, 3 runs (109 atoms): 859 to 2,093 s each on 4 vCPUs (AMD EPYC 9755).", "single points in HSE06, then DD-PBE0, with the search for lower states, in our DFT code, 13 runs (109 atoms): 28 to 58 s each on one H100.", "relaxations of the film with the guest taken out, in r²SCAN at the searches' cutoff, in our DFT code, 4 runs (108 atoms): 205 to 464 s each on 4 vCPUs (AMD EPYC 9755).", "relaxations at each charge, in r²SCAN at the searches' cutoff, in our DFT code, 3 runs (109 atoms): 199 to 229 s each on one H100.", "the free atom in r²SCAN, in our DFT code (1 atoms): 44 s on 8 vCPUs (AMD EPYC).", "the free atom in r²SCAN+rVV10, in our DFT code (1 atoms): 45 s on 8 vCPUs (AMD EPYC).", "the free atom in PBEsol, in our DFT code (1 atoms): 18 s on 8 vCPUs (AMD EPYC).", "the free atom in HSE06, in our DFT code (1 atoms): 46 s on 8 vCPUs (AMD EPYC).", "the free atom in DD-PBE0, in our DFT code (1 atoms): 54 s on 8 vCPUs (AMD EPYC).", "the guest's own crystal, relaxed in r²SCAN, in our DFT code (1 atoms): 10 s on 8 vCPUs (AMD EPYC).", "the guest's own crystal, relaxed in r²SCAN+rVV10, in our DFT code (1 atoms): 9 s on 8 vCPUs (AMD EPYC).", "the guest's own crystal, relaxed in PBEsol, in our DFT code (1 atoms): 8 s on 8 vCPUs (AMD EPYC)."]}